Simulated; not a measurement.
{"formula": "Cu3AsS4", "space_group": "I-42m", "property": "vacancy", "of": {"defect": "S vacancy", "charge": 0}, "method": {"name": "r²SCAN supercell, relaxed in a fixed cell", "program": "dft", "known_error": "In 25 pure metals the vacancy's energy was 0.3 eV from the measured one on average and up to 1.1 eV off; no alloy or metallic compound was checked, and of magnetic compounds only two oxides, whose O vacancies were 0.3 and 0.9 eV too high."}, "notes": ["It is in a supercell of 48 atoms that repeats every 9.8 Å.", "The remaining notes are on the crystal's structure and ground state.", "r²SCAN puts Cu's and Ag's filled d levels too high, so such a compound's gap is typically 0.6 to 1.1 eV too narrow, and can close."], "caution": "Some of these results are doubtful; see the notes after them.", "structure": {"cell": {"a": 5.259, "c": 10.481}, "sites": [["Cu", "2a", 0, 0, 0], ["Cu", "4d", 0, 0.5, 0.25], ["As", "2b", 0, 0, 0.5], ["S", "8i", 0.2531, 0.2531, 0.1258]], "relaxed_in": "r²SCAN", "starting_structure": "a calculated one from the Materials Cloud three-dimensional crystals database, as copied in the data set Massive Atomic Diversity"}, "values": {"formation_energy_with_its_atom_put_in_its_element_eV": 0.98, "the_same_with_no_atom_moved_eV": 1.98, "element_as": "orthorhombic S₈ (space group Fddd)", "change_of_net_moment_muB": 0.0}, "ground_state": {"method": "r²SCAN", "program": "dft", "energy_above_hull_meV_per_atom": 22, "magnetic_order": "none"}, "notes_on_the_results": {"notes": ["Relaxing moves the nearest atoms: 1 As by 0.27 Å inwards; 3 Cu by 0.57 Å outwards on average. The distances that shorten by 0.4 Å or more, to under 3.6 Å, are 6 Cu–Cu from 3.71 to 3.24 Å and 2 As–Cu from 3.72 to 3.30 Å.", "A learned potential (PET-OMat) gave DFT its first guess, and found no other low minimum by pushing the atoms around this vacancy. From the undistorted crystal, DFT reached the same energy.", "The crystal lies above a mixture that has elemental S, so S's chemical potential in it may be above the element's, which would raise the energy by as much."]}, "run_times": {"this_property": ["The learned potential PET-OMat, relaxations of a supercell with a vacancy (47 atoms, 1 defect position): 34 s on 16 vCPUs (AMD EPYC).", "r²SCAN relaxation in a fixed cell, 3 runs (3×3×3 k-mesh): from 70 s (48 atoms, 5 steps) to 89 s (47 atoms, 6 steps) on 16 vCPUs (AMD EPYC), summing to 4.1 min.", "r²SCAN single point, 6 runs (47 atoms): from 40 s (3×3×3 k-mesh) to 3.5 min (180 k-points) on 16 vCPUs (AMD EPYC), summing to 10 min.", "r²SCAN single point, 2 runs (8 atoms): 21 s (162 k-points) and 2.0 min (1,080 k-points) on 4 vCPUs (AMD EPYC).", "Together these used 4.2 vCPU-hours.", "Its runs, timed or not, include those on the perfect crystal, but not any shared ones behind its element's energy."]}}